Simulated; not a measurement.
{"formula": "Sn", "space_group": "I4/mmm", "property": "orbital make-up of the electronic states", "method": {"name": "r²SCAN, with Löwdin's projections of the states", "program": "our DFT code", "known_error": "In our tests on 61 crystals, our DFT code and VASP agreed within 0.05 eV on a centre and 1 point on a share nine times in ten, but another choice of orbitals often changes a share by 10 to 60% of itself, and typically moves a centre by 0.1 eV, or by 0.3 for an early metal's d and 0.7 for a metal's p."}, "notes": ["Our DFT code projects the states on free atoms' orbitals, made orthogonal by Löwdin's method, and our own script averages over energy, so counts and shares are approximate.", "A shell's centre is the mean energy of the middle 80% of its filled states, over all its element's atoms, and its marks are the means around their 10% and 90% points. Its count includes its share of the bonds, so a formally empty shell has one too.", "Energies are from the Fermi level, and states are counted down to −17 eV. A shell may have gaps between its marks, so its centre is a mean and needn't be a level. Weight in a distant band can pull a mark far out, and the centre too.", "Densities of states are of both spins, and are converged to about 5%, except beside narrow peaks and in dips. Those at the Fermi level are averaged over about 0.1 eV, so beside a steep edge they take in its tail.", "The rest of the states lies in shells that aren't named, such as most elements' outer s, or in no orbital, as between the atoms.", "These states are calculated without spin–orbit coupling, which would split Sn 5p.", "The remaining notes are on the crystal's structure and ground state.", "A real form can lie above another if it is made at high pressure or temperature. DFT can also misrank two forms, as r²SCAN puts rutile above anatase, and hcp Co above bcc.", "r²SCAN puts grey tin, the reference for Sn, about 0.1 eV per atom too far below white tin, the metal (against the real difference in Mehl et al., arXiv:2010.07168). So a metal's formation energy can be about 0.1 eV too high for each Sn atom, as our fit to measured intermetallics also finds, with a wide scatter. That changes its energy above the hull only where elemental Sn is a competing phase."], "caution": "The crystal's structure or ground state is in some doubt; see the notes after the results.", "structure": {"cell": {"a": 4.056, "c": 3.31}, "sites": [["Sn", "2a", 0, 0, 0]], "relaxed_in": "r²SCAN", "starting_structure": "a calculated one from the Open Quantum Materials Database"}, "values": {"filled_shells": {"Sn 5s": {"electrons_per_atom": 1.7, "centre_eV": -6.54, "lower_mark_eV": -10.0, "upper_mark_eV": -1.9}, "Sn 5p": {"electrons_per_atom": 2.3, "centre_eV": -3.33, "lower_mark_eV": -8.6, "upper_mark_eV": -0.5}}, "states_at_the_fermi_level_per_eV_per_atom": 0.51, "mean_states_per_eV_per_atom_in_ranges_from_the_fermi_level": {"−1.5 to 0 eV": 0.51, "−0.3 to 0 eV": 0.51, "0 to 0.3 eV": 0.52, "0 to 1.5 eV": 0.53}, "shares_at_the_fermi_level_percent": {"Sn 5p": 81, "Sn 5s": 16, "the rest": 3}, "states_at_the_fermi_level_per_eV_per_atom_of_its_element": {"Sn 5s": 0.08, "Sn 5p": 0.42}}, "ground_state": {"method": "r²SCAN", "program": "our DFT code", "energy_above_hull_meV_per_atom": 230, "magnetic_order": "none"}, "notes_on_the_results": {"notes": ["Within 1.5 eV of the Fermi level the density of states, per eV and atom and averaged over about 0.1 eV, is highest (0.56) at the upper end of that range. Within 1.5 eV of the Fermi level it is lowest (0.50) at −1.30 eV.", "The remaining notes are on the crystal's structure and ground state.", "Another structure of this formula, a measured one (COD 9008568) in space group Fd-3m, lies 230 meV per atom below the crystal."]}, "run_times": {"this_property": ["Our DFT code, r²SCAN single point with density of states (1 atom, 14×14×14 k-mesh, 25×25×25 k-mesh for the density of states): 10 s on 4 vCPUs (Intel Xeon)."]}}